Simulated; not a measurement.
{"formula": "Ti2OF5", "space_group": "I4/mmm", "property": "surface energy and work function", "of": {"face": "(1 1 2)", "termination": "half a plane of Ti2F2, with OF3 at 1.32 Å beneath it as cut"}, "method": {"name": "r²SCAN on a slab", "program": "dft", "known_error": "In our r²SCAN tests on four faces of Fe and Ni, work functions were 0.25 to 1.0 eV too low, and Fe's mean surface energy matched measurement; other magnets' are untested."}, "notes": ["The slab was started in the crystal's magnetic order, and no other was tried at the face.", "The surface stress is rough: in our test on one face of a metal, it went from 0.8 to 1.9 N/m with the mesh and the thickness.", "The moments are sizes, for each element's outermost atoms, however deep those lie. Each is within a sphere whose radius is about 0.4 of its atom's shortest bond, so a change in that bond at the face changes the value by that alone.", "The cut leaves half of one plane on each side, and a face that ends in a whole plane can have very different values.", "The cut breaks 14.2 Ti–F (1.95 to 2.00 Å) bonds per nm², for the two new faces together.", "The slab's atoms weren't shaken in DFT, so any distortion that orders the orbitals at the face may have been missed. In our tests with a U on six faces whose ions have a choice of orbitals, shaking lowered two surface energies, by 12 and 23%.", "The slab is bare and stoichiometric. A learned potential (PET-OMat) chose its cut and starting positions, from which r²SCAN relaxed it, with its middle held. A reconstruction may have been missed, and no other thickness was tried.", "The remaining notes are on the crystal's structure and ground state.", "Without a U, r²SCAN can turn an insulating oxide or halide with moments into a metal.", "r²SCAN can give a metal moments that are too large, or that the real one lacks, and can choose the wrong order."], "caution": "Some of these results are doubtful; see the notes after them.", "structure": {"cell": {"a": 5.507, "c": 7.593}, "sites": [["Ti", "4e", 0, 0, 0.236], ["O", "2a", 0, 0, 0], ["F", "2b", 0, 0, 0.5], ["F", "8f", 0.25, 0.25, 0.25]], "relaxed_in": "r²SCAN", "starting_structure": "a calculated one, made by putting other elements into a structure from the Materials Project or the Crystallography Open Database and relaxing it with the learned potential PET-OMat", "slab": {"atoms": 32, "thickness_A": 10.9, "surface_cell": {"a": 5.44, "b": 7.79, "gamma": 90.0}}}, "values": {"surface_energy_J_per_m2": 0.51, "work_function_eV": 5.14, "tensile_surface_stress_averaged_over_directions_N_per_m": 1.0, "outer_atoms_move_out_from_slab_middle_A": {"Ti": -0.9, "F": 0.76}, "moment_within_spheres_of_topmost_atoms_μB": {"Ti": 0.07}, "their_moment_within_spheres_in_the_crystal_μB": {"Ti": 0.36}}, "ground_state": {"method": "r²SCAN", "program": "dft", "energy_above_hull_meV_per_atom": 2, "magnetic_order": "ferromagnetic"}, "notes_on_the_results": {"notes": ["Relaxing forms new Ti–F bonds of 1.92 Å in place of severed ones.", "It moves Ti atoms by up to 2.0 Å, so the values are of a face that has rearranged, and may no longer end as it was cut.", "In r²SCAN+U (U = 1.4 eV on Ti) the crystal is a metal. Here it's relaxed and cut without the U, which our slabs keep only for closed shells, or for magnets with a clear gap. The slab's d or f electrons may still have settled in other orbitals than the crystal's, which isn't checked directly.", "Another cut of this face gives 0.51 J/m².", "The remaining notes are on the crystal's structure and ground state.", "The crystal's relaxation began in space group Imm2 with 8 atoms in the primitive cell, and ended within 0.03 Å of the higher symmetry of space group I4/mmm."]}, "run_times": {"this_property": ["The learned potential PET-OMat, first guess at the structure, which DFT may not use (8 atoms): 8 s on 4 vCPUs (AMD EPYC).", "The learned potential PET-OMat, screening and relaxations of candidate slabs, 3 runs (at most 96 atoms): from 54 s (1 face) to 9.2 min (12 faces) on 16 vCPUs (AMD EPYC), summing to 13 min.", "r²SCAN relaxation in a fixed cell, 4 runs (spin-polarised, cell with vacuum): from 95 s (48 atoms, 25 k-points, 5 steps) to 9.1 min (48 atoms, 28 k-points, 12 steps) on 16 vCPUs (AMD EPYC), summing to 17 min.", "r²SCAN single point, 7 runs (spin-polarised): from 72 s (8 atoms, 1,680 k-points) to 4.5 min (48 atoms, 60 k-points, cell with vacuum) on 16 vCPUs (AMD EPYC), summing to 19 min.", "Together these used 13 vCPU-hours.", "These runs were for 4 cuts of its faces together."]}}